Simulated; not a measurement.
{"material": "amorphous HfO₂ on Ge", "family": "amorphous insulators on silicon, germanium and other cubic channels", "design": {"channel": "Ge", "host": "Hf", "guest": null, "share": 0.1, "nitrogen": 0}, "what": "band alignment of amorphous HfO₂ and Ge(001), as the mean of 10 stacks", "method": "A stack is periodic, with two abrupt interfaces on Ge(001), and has no native oxide, interlayer, hydrogen or fixed charge. The insulator has just enough extra anions to take the electrons of the faces' cut bonds. The insulator was melted and quenched between the faces by the learned potential PET-MAD, with every mass set to 25 u, under restraints that keep the channel whole, its back bonds free of anions, the anions apart and the film unpolarised. Then r²SCAN relaxed it for up to about eight steps at one k-point, with the channel's inner planes held, and lined up the two sides by the potentials at their atoms. The insulator's edges are medians over 6 cells of the glass alone, which PET-MAD quenched and r²SCAN relaxed. They are from PBE0 with 1/ε∞ of exact exchange, in one snapshot of PET-MAD's zero-point and 300 K vibrations. The channel's edges are HSE06's at r²SCAN's lattice, with the valence edge raised as spin–orbit coupling raises r²SCAN's. The code is our DFT code, but for the channel's lattice and spin–orbit shift and the glass's ε∞, which are VASP's. The optical permittivity is from r²SCAN in VASP.", "check_against_measurements": {"summary": "This method failed its check, against internal photoemission from one group on 12 channels and photoemission from seven groups on silicon. Between channels, a change in the insulator's conduction edge over the channel's valence edge was 0.68 eV off (root mean square), where 0.5 was allowed and predicting no change gives 0.70. A change of insulator was 0.69 eV off for electrons, against 0.64, and 0.87 for holes, against 0.92. Without silica, both were about twice as far off as predicting no change. Against internal photoemission, the conduction edges of insulators other than silica lay 0.5 eV too low on silicon, on average, and 0.5 eV too high on germanium. Barriers for holes were 0.7 eV too high on average, and Al₂O₃'s and HfO₂'s on silicon 0.9 to 2.3 eV too high. Nine of the alloy channels weren't compared, SiGe among them. The channel's gap, which the barrier for electrons subtracts, is unchecked, as are the density, the permittivity and the bonds.", "properties": {}}, "caveats": ["The potential feels no long-range field, and it sets where the ions near the interface end up, and so the interface's dipole. Melting eight pairs again in r²SCAN moved their mean barriers by up to 0.7 eV, and the standard errors leave that out.", "A stack has a gap if r²SCAN gives it over 0.3 eV at its one k-point. The others are averaged in, and the mean is unsound if they are the majority.", "By our own rule, a cell is partly crystallised if its cations' strongest Bragg peak is over half a perfect crystal's. Glassy ones have 0.15 to 0.4 of it, and some lie between.", "The hybrid's gaps of these glasses can miss those of real films by about 2 eV either way. Silica's is 9.9 eV against a measured 8.9 (Afanas'ev and Stesmans, 2000)."], "against_photoemission": "In this design's mean, the insulator's conduction edge over the channel's valence edge is 0.64 eV above one group's measured value, and the barrier for holes is within 0.1 eV of what follows from that group's gap of the insulator.", "percent_of_stacks_with_a_gap": 90.0, "channel_gap_ev": 0.618, "values": {"electron_barrier_ev": 2.696, "hole_barrier_ev": 2.919, "insulator_gap_ev": 6.233, "density_g_cm3": 8.912, "optical_permittivity": 4.128}, "standard_errors_of_sampling": {"electron_barrier_ev": 0.107, "hole_barrier_ev": 0.127, "insulator_gap_ev": 0.142, "density_g_cm3": 0.178, "optical_permittivity": 0.071}, "standard_deviation_between_stacks_ev": 0.286, "with_the_glass_edges_from": {"r2scan": {"electron_barrier_ev": 2.041, "hole_barrier_ev": 1.993}, "hse06": {"electron_barrier_ev": 2.446, "hole_barrier_ev": 2.698}, "dielectric_dependent_pbe0_at_rest": {"electron_barrier_ev": 2.801, "hole_barrier_ev": 3.007}}, "partly_crystallised_but_counted_with_the_rest": {"stacks": "0 of 10", "cells_of_the_glass": "0 of 6"}, "definitions": "The barrier for holes is the channel's valence edge less the insulator's, and that for electrons is the insulator's conduction edge less the channel's. By our own rule, the glass's valence edge passes over one filled level for every 20 anions, which in oxides usually puts it 0.2 to 0.7 eV under the highest, and with nitrogen can put it further. Its conduction edge passes over up to as many empty levels that are spread over fewer than ten atoms.", "run_times": ["r²SCAN and HSE06 on the channel's crystal in our DFT code (8 atoms): 44 s on 16 vCPUs (Intel Xeon).", "melt, quench and vibrations of the glass with PET-MAD, 6 runs (99 atoms): 858 to 1,550 s each on 4 vCPUs (AMD EPYC, Intel Xeon).", "r²SCAN relaxation of the glass in our DFT code, 6 runs (99 atoms): 121 to 575 s each on 16 vCPUs (AMD EPYC, Intel Xeon).", "levels of the glass in our DFT code, once with HSE06 and twice with dielectric-dependent PBE0, 6 runs (99 atoms): 457 to 883 s each on 16 vCPUs (AMD EPYC, Intel Xeon).", "melt and quench of the insulator on the channel with PET-MAD, 10 runs (227 atoms): 602 to 954 s each on 16 vCPUs (AMD EPYC, Intel Xeon).", "r²SCAN relaxation of the stack in our DFT code, 10 runs (227 atoms): 292 to 661 s each on 16 vCPUs (AMD EPYC, Intel Xeon)."]}